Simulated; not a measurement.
{"formula": "MnC2O4·2H2O", "space_group": "C2/c", "property": "magnetic ordering temperature, exchange couplings and magnons", "method": {"name": "r²SCAN+U+rVV10 (U = 1.7 eV on Mn) fit to collinear orders' energies, with a classical Monte Carlo", "program": "The DFT code and UppASD 6.0.2", "known_error": "On oxides and fluorides with a U it was mostly too low, and came within a quarter of the measured ordering temperature for 7 of 9 in our first test but only 1 of 11 in a second, where it gave 0.1 to 2 times the measured one, and it was far too high for a ferromagnetic iodide."}, "notes": ["The couplings are from the energies of collinear orders, with the relaxed crystal held. 16 runs were made, in cells of up to 52 atoms. The k-meshes have 20 to 48 points.", "The Curie–Weiss temperature is much rougher than an ordering temperature, and can have the wrong sign where couplings compete.", "A coupling's neighbours are the number of such pairs that an atom of its first site has, on average.", "With the same couplings, quantum spins S would have mean-field and Curie–Weiss temperatures (S + 1)/S times as large as these classical ones.", "With a U the couplings and magnons may still be too strong. Classical spins order too low, which can hide that in the temperature.", "The remaining notes are on the crystal's structure and ground state.", "In our tests on oxides of divalent Mn or Ni, the gap in r²SCAN with a U was mostly too narrow, by up to 1.8 eV.", "r²SCAN+U+rVV10 can choose the wrong magnetic order, or give one to a crystal that really has none."], "caution": "Some of these results are doubtful; see the notes after them.", "values": {"neel_temperature_K": null, "mean_field_temperature_K": 16, "curie_weiss_temperature_K": -16, "model_keeps_the_order": true, "magnon_bandwidth_meV": 1.7, "fastest_magnon_speed_km_per_s": 1.4, "mean_spins_with_what_they_induce_μB": {"Mn": 5.0}, "chief_couplings": [{"pair": "Mn–Mn", "distance_Å": 4.72, "neighbours": 2, "spins": "half opposed", "J_meV": -0.01}, {"pair": "Mn–Mn", "distance_Å": 5.32, "neighbours": 2, "spins": "opposed", "J_meV": -0.05}, {"pair": "Mn–Mn", "distance_Å": 5.66, "neighbours": 2, "spins": "opposed", "J_meV": -2.01}, {"pair": "Mn–Mn", "distance_Å": 5.94, "neighbours": 2, "spins": "parallel", "J_meV": 0.0}, {"pair": "Mn–Mn", "distance_Å": 6.88, "neighbours": 2, "spins": "half opposed", "J_meV": 0.0}, {"pair": "Mn–Mn", "distance_Å": 8.25, "neighbours": 4, "spins": "half opposed", "J_meV": 0.0}]}, "structure": {"cell": {"a": 11.062, "b": 5.664, "c": 9.366, "beta": 124.23}, "sites": [["Mn", "4e", 0, 0.0549, 0.25], ["H", "8f", 0.1774, 0.1636, 0.1474], ["H", "8f", 0.2236, 0.3822, 0.6508], ["C", "8f", 0.0513, 0.444, 0.8503], ["O", "8f", 0.0884, 0.3589, 0.4245], ["O", "8f", 0.0892, 0.2464, 0.9229], ["O", "8f", 0.1929, 0.0577, 0.2388]], "relaxed_in": "r²SCAN+U+rVV10 (U = 1.7 eV on Mn)", "starting_structure": "a measured one from the Crystallography Open Database"}, "ground_state": {"method": "r²SCAN+U+rVV10", "program": "dft", "energy_above_hull_meV_per_atom": 49, "magnetic_order": "antiferromagnetic"}, "notes_on_the_results": {"notes": ["They are fitted to E = −Σ J e·e over pairs of unit vectors, so a positive J favours parallel spins. There are 7 couplings, out to 8.3 Å, which take in those of longer bonds. Of the couplings, 1 is too small to tell from none, and taken as none. The fit has no separate term for one bond within that reach. The fit misses the energies by 0.00 meV per spin, where those energies span 4.1 meV per spin.", "All of one atom's couplings add up to: Mn +4.12 meV. In such a sum each counts as positive where it favours this order. In the model, parallel spins lie 4.1 meV per spin above this order, with the structure held.", "This order isn't quite stable in the model, but cooling it in UppASD finds nothing that is lower by a thousandth of its energy.", "In a classical Monte Carlo (UppASD) it orders at 2.3 K, against 16 K in mean field. Its couplings of over a twentieth of the strongest join the spins only into chains. The Monte Carlo's figure then rests on what little holds the order together, and on the shape of the sample that was simulated, so it isn't given as a value. Whether and where the real crystal orders would also depend on quantum fluctuations and on the anisotropy, which is left out.", "The magnons are from linear spin-wave theory without anisotropy. The long waves' speed in the slowest direction couldn't be settled.", "The remaining notes are on the crystal's structure and ground state.", "Its volume ends 7% smaller than in the measured structure from which it began. The calculation leaves out thermal and zero-point expansion."]}, "run_times": {"this_property": ["r²SCAN+U+rVV10 single point, 16 runs (spin-polarised): from 7 s (26 atoms, 48 k-points) to 24 s (52 atoms, 24 k-points) on 16 vCPUs (AMD EPYC), summing to 3.6 min.", "UppASD, classical Heisenberg Monte Carlo temperature scan with the model's ground state and spin waves (4 spins and 28 couplings per cell, supercells of some thousands of spins): 39 s on 16 vCPUs (AMD EPYC).", "Together these used 69 vCPU-minutes."]}}